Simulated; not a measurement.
{"formula": "CaTiTeO6", "space_group": "P312", "property": "Seebeck coefficient against doping and temperature", "of": {"carriers": "electrons"}, "method": {"name": "Boltzmann equation at a constant relaxation time, on r²SCAN's bands with spin–orbit coupling", "program": "The DFT code and BoltzTraP2 26.3.1", "known_error": "In our only tests with gaps over 1 eV in r²SCAN, on three oxides and TiCoSb, whose gaps reach 2.2 eV, it fell short of all 14 measured coefficients, typically by a third."}, "notes": ["BoltzTraP2 interpolated the bands from 61 k-points that symmetry leaves distinct, and misses further points near the edges by about 1 meV.", "Each mass is that of one parabolic band with as many electrons and the same conductivity or Seebeck coefficient.", "The values without an axis are for grains of all orientations side by side.", "While one sign of carrier conducts, the coefficient depends on how the relaxation time changes with energy, and not on its length. The second set of values has scattering in proportion to the density of states, which in doped crystals missed measurements by more, nearly always falling short, and sometimes had the wrong sign.", "The highest power factor is sought among the dopings of 10¹⁷ to 10²¹ per cm³ that give the coefficient the carriers' own sign, and leave the Fermi level within 0.5 eV of the gap.", "Doping only moves the Fermi level in the static crystal's bands, which is crude at 10²¹ per cm³. Phonon drag and polarons are left out, and whether the crystal can be so doped or so heated isn't calculated.", "The remaining notes are on the crystal's structure and ground state.", "In a wide-gap oxide of Ti, V, Nb, Ta, Mo or W, the gap in r²SCAN is typically 0 to 15% below the measured edge of absorption, by our tests."], "structure": {"cell": {"a": 5.16, "c": 5.007}, "sites": [["Ca", "1a", 0, 0, 0], ["Ti", "1d", "1/3", "2/3", 0.5], ["Te", "1f", "2/3", "1/3", 0.5], ["O", "6l", 0.3758, 0.0061, 0.7131]], "relaxed_in": "r²SCAN", "starting_structure": "a calculated one, made by putting other elements into a structure from the Materials Project or the Crystallography Open Database and relaxing it with the learned potential PET-OMat"}, "values": {"net_doping_per_cm3": [1e+18, 1e+19, 1e+20, 1e+21], "seebeck_coefficient_microvolt_per_K": {"300 K": [-503, -308, -134, -40], "600 K": [-603, -406, -217, -72], "900 K": [-660, -462, -268, -98]}, "seebeck_coefficient_with_scattering_by_density_of_states_microvolt_per_K": {"300 K": [-443, -249, -84, -9], "600 K": [-535, -338, -150, -20], "900 K": [-591, -393, -200, -39]}, "seebeck_coefficient_by_axis_microvolt_per_K": {"a": {"300 K": [-504, -309, -136, -43], "600 K": [-606, -409, -220, -75], "900 K": [-663, -466, -272, -100]}, "c": {"300 K": [-494, -298, -121, 1], "600 K": [-575, -377, -185, -22], "900 K": [-622, -424, -228, -54]}}, "conductivity_over_relaxation_time_1e18_per_ohm_m_s": {"300 K": [0.029, 0.29, 2.7, 18], "600 K": [0.025, 0.25, 2.3, 17], "900 K": [0.02, 0.2, 1.9, 14]}, "conductivity_over_relaxation_time_by_axis_1e18_per_ohm_m_s": {"a": {"300 K": [0.039, 0.39, 3.6, 26], "600 K": [0.034, 0.33, 3.2, 24], "900 K": [0.028, 0.28, 2.7, 20]}, "c": {"300 K": [0.0092, 0.091, 0.81, 2.9], "600 K": [0.0069, 0.068, 0.61, 2.6], "900 K": [0.0048, 0.047, 0.44, 2.2]}}, "fermi_level_above_the_conduction_band_bottom_eV": {"300 K": [-0.09, -0.02, 0.06, 0.25], "600 K": [-0.23, -0.11, 0.02, 0.23], "900 K": [-0.41, -0.23, -0.04, 0.2]}, "conductivity_mass_in_electron_masses": {"300 K": [0.97, 0.98, 1.0, 1.5], "600 K": [1.1, 1.1, 1.2, 1.7], "900 K": [1.4, 1.4, 1.5, 2.0]}, "seebeck_mass_in_electron_masses": {"300 K": [1.1, 1.1, 1.1, 1.3], "600 K": [1.2, 1.2, 1.2, 1.2], "900 K": [1.2, 1.2, 1.2, 1.2]}, "highest_power_factor_over_relaxation_time_1e10_W_per_m_K2_s": {"300 K": 4.9, "600 K": 13, "900 K": 18}, "doping_at_that_power_factor_per_cm3": {"300 K": 1e+20, "600 K": 3e+20, "900 K": 4e+20}, "seebeck_coefficient_at_that_power_factor_microvolt_per_K": {"300 K": -130, "600 K": -147, "900 K": -170}, "gap_of_these_bands_eV": 3.09}, "ground_state": {"method": "r²SCAN", "program": "dft", "energy_above_hull_meV_per_atom": 0, "magnetic_order": "none"}, "notes_on_the_results": {"notes": ["The bands have a gap of 3.09 eV, against a gap of 3.08 eV without spin–orbit coupling.", "Within 0.3 eV of their bottom, the conduction bands have minima at Γ (one valley)."]}, "run_times": {"this_property": ["r²SCAN+SOC single point with band energies, 2 runs (9 atoms, 96 k-points): 9 s (bands at 52 k-points) and 13 s (bands at 49 k-points) on 16 vCPUs (AMD EPYC).", "BoltzTraP2, band interpolation and Boltzmann transport (9 atoms, 22 bands, 61 irreducible k-points): 13 s on 4 vCPUs (AMD EPYC).", "BoltzTraP2, band interpolation and search for valleys (9 atoms, 22 bands, 61 irreducible k-points): 3 s on 4 vCPUs (AMD EPYC).", "Together these used 6.9 vCPU-minutes."]}}